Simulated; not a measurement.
{"formula": "PtSiSb", "space_group": "Pbca", "property": "Bader charges", "method": {"name": "r²SCAN, with Bader's analysis of the density", "program": "our DFT code", "known_error": "In our tests on over 100 crystals, our DFT code's and VASP's mean charges of an element differed by 0.01 e in the median, and by about 0.3 e at most, in perchlorates, where our DFT code's match a calculation with all the electrons."}, "notes": ["A Bader charge is not an oxidation state: in a salt it's usually smaller, and in an alloy it also counts how the atoms share the space.", "Our own script averages the atoms' charges, and gives any maximum of the density on a bond between two like atoms of a non-metal or metalloid to those atoms.", "The values leave out spin–orbit coupling.", "The remaining notes are on the crystal's structure and ground state.", "The ground state's band edges weren't searched for again with spin–orbit coupling, so its gap with that may be too wide. The ground state's two gaps alone don't show whether spin–orbit coupling has inverted the bands."], "caution": "The crystal's structure or ground state is in some doubt; see the notes after the results.", "values": {"mean_charges_e": {"Pt": -1.28, "Si": 0.93, "Sb": 0.36}, "mean_basin_volumes_Å3": {"Pt": 22.5, "Si": 13.4, "Sb": 22.6}}, "structure": {"cell": {"a": 6.358, "b": 6.375, "c": 11.552}, "sites": [["Pt", "8c", 0.0114, 0.1188, 0.1064], ["Si", "8c", 0.1449, 0.7344, 0.5739], ["Sb", "8c", 0.1161, 0.0066, 0.3271]], "relaxed_in": "r²SCAN", "starting_structure": "a measured one from the Crystallography Open Database"}, "ground_state": {"method": "r²SCAN", "program": "our DFT code", "energy_above_hull_meV_per_atom": 0, "magnetic_order": "none"}, "notes_on_the_results": {"notes": ["The remaining notes are on the crystal's structure and ground state.", "Without spin–orbit coupling, a narrow gap in r²SCAN of a compound of Sb, Te, Hg or Tl can be too wide as well as too narrow."]}, "run_times": {"this_property": ["Our DFT code, r²SCAN single point with Bader charges (24 atoms, 90 k-points): 21 s on 16 vCPUs (AMD EPYC)."]}}